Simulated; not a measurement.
{"formula": "YCo2Ga3", "space_group": "Cmcm", "property": "orbital make-up of the electronic states", "method": {"name": "r²SCAN, with Löwdin's projections of the states", "program": "our DFT code", "known_error": "In our tests on 61 crystals, our DFT code and VASP agreed within 0.05 eV on a centre and 1 point on a share nine times in ten, but another choice of orbitals often changes a share by 10 to 60% of itself, and typically moves a centre by 0.1 eV, or by 0.3 for an early metal's d and 0.7 for a metal's p."}, "notes": ["Our DFT code projects the states on free atoms' orbitals, made orthogonal by Löwdin's method, and our own script averages over energy, so counts and shares are approximate.", "A shell's centre is the mean energy of the middle 80% of its filled states, over all its element's atoms, and its marks are the means around their 10% and 90% points. Its count includes its share of the bonds, so a formally empty shell has one too.", "Energies are from the Fermi level, and states are counted down to −12 eV, or −17 for Y 4d, Ga 4s and Ga 4p. A shell may have gaps between its marks, so its centre is a mean and needn't be a level. Weight in a distant band can pull a mark far out, and the centre too.", "Densities of states are of both spins, and are converged to about 5%, except beside narrow peaks and in dips. Those at the Fermi level are averaged over about 0.1 eV, so beside a steep edge they take in its tail.", "The rest of the states lies in shells that aren't named, such as most elements' outer s, or in no orbital, as between the atoms. Most metals' empty p shells aren't projected on, so their neighbours' counts and shares take in part of that weight.", "The d shell of Y is wide enough to take in part of the neighbours' states, so its weight in the filled states and at the Fermi level can be too high.", "The remaining notes are on the crystal's structure and ground state.", "r²SCAN puts the magnetic metals Cr, Fe and Co too low in energy beside many of their compounds, so one that has been made can seem unstable, most of all where that element is among its competing phases.", "r²SCAN can give a metal moments that are too large, or that the real one lacks, and can choose the wrong order."], "values": {"filled_shells": {"Y 4d": {"electrons_per_atom": 2.1, "centre_eV": -2.47, "lower_mark_eV": -7.0, "upper_mark_eV": -0.4}, "Co 3d": {"electrons_per_atom": 7.9, "centre_eV": -1.79, "lower_mark_eV": -3.4, "upper_mark_eV": -0.6}, "Ga 4s": {"electrons_per_atom": 1.1, "centre_eV": -7.03, "lower_mark_eV": -10.0, "upper_mark_eV": -3.2}, "Ga 4p": {"electrons_per_atom": 2.3, "centre_eV": -3.55, "lower_mark_eV": -8.0, "upper_mark_eV": -1.0}}, "states_at_the_fermi_level_per_eV_per_atom": 0.52, "mean_states_per_eV_per_atom_in_ranges_from_the_fermi_level": {"−1.5 to 0 eV": 1.02, "−0.3 to 0 eV": 0.58, "0 to 0.3 eV": 0.5, "0 to 1.5 eV": 0.5}, "shares_at_the_fermi_level_percent": {"Co 3d": 58, "Ga 4p": 19, "Y 4d": 16, "Ga 4s": 2, "the rest": 5}, "states_at_the_fermi_level_per_eV_per_atom_of_its_element": {"Y 4d": 0.5, "Co 3d": 0.91, "Ga 4s": 0.02, "Ga 4p": 0.2}}, "structure": {"cell": {"a": 9.203, "b": 7.694, "c": 5.293}, "sites": [["Y", "4c", 0, 0.1483, 0.25], ["Co", "8e", 0.2831, 0, 0], ["Ga", "4c", 0, 0.5323, 0.25], ["Ga", "8g", 0.1804, 0.7802, 0.25]], "relaxed_in": "r²SCAN", "starting_structure": "a calculated one from the Open Quantum Materials Database"}, "ground_state": {"method": "r²SCAN", "program": "our DFT code", "energy_above_hull_meV_per_atom": 53, "magnetic_order": "antiferromagnetic"}, "notes_on_the_results": {"notes": ["Within 1.5 eV of the Fermi level the density of states, per eV and atom and averaged over about 0.1 eV, is highest (1.62) at −0.80 eV. It stays above half of that from −2.43 to −0.63 eV, which reaches beyond those 1.5 eV. Within 1.5 eV of the Fermi level it is lowest (0.36) at +1.25 eV."]}, "run_times": {"this_property": ["Our DFT code, r²SCAN single point with density of states (12 atoms, 252 k-points, 1,573-point k-mesh for the density of states, spin-polarised): 2.2 min on 16 vCPUs (AMD EPYC)."]}}